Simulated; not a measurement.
{"material": "amorphous Zn₆₇Ga₂₆In₇ oxide", "family": "amorphous oxide semiconductors", "design": {"base": "Zn", "second": "In", "second_percent": 7, "third": "Ga", "third_percent": 26, "fourth": null, "fourth_percent": 0}, "nominal_atomic_percent": {"Ga": 12.01, "In": 3.23, "O": 53.81, "Zn": 30.95}, "method": "One cell of this glass, which learned potentials quenched from the melt and DFT then relaxed. One cell's values scatter about the glass's. Springs kept the hot anions from pairing. So fast a quench leaves more disorder than a real glass has, and the composition may really crystallise or unmix. VASP then calculated the cells in r²SCAN+rVV10 at one k-point, without spin. A cell counts as relaxed if no force is over 0.15 eV/Å. A learned potential proposes how the ions follow a strain or a field, and directions in which it slides are pinned. That can leave one cell's modulus a fifth too high. The moduli are Voigt's averages, an upper bound. Neighbours are counted within 1.32 times the cation's usual distance to its three nearest anions, and their means are over the cations. The mean bond length averages each kind of bond's median. The formation energy is from the elements' crystals and molecules, whose runs had their own cutoff and k-meshes, with no correction. The electrons' responses are plain r²SCAN's. ε∞ is from our DFT code, by perturbation theory on a 3×3×3 mesh, with the cells as VASP had relaxed them. The ions' part of κ is VASP's, with Born charges from a finite field at one k-point. The spectrum is VASP's, of independent electrons on a 3×3×3 mesh, with the empty bands raised by HSE06's shift. Tauc's line is fitted where α is 30,000 to 200,000 per cm, and no gap is given where it ends well below the cells' lowest transitions. The index is at 633 nm, from our DFT code's ε∞, with that spectrum's dispersion.", "check_against_measurements": {"summary": "Against measurements on dense films and bulk glasses of oxides and oxynitrides, this method's mean error, and its root-mean-square error in a change, were: density 1% low and 5% (45 cases); Young's modulus 18% low and 21% (29 cases); index 1% high and 3% (34 cases); dielectric constant κ 3% low and 37% (76 cases); Tauc gap 13% low and 23% (31 cases, and 1 with no value). Over amorphous materials of all sorts, they were 1% high and 2% for 50 bond lengths, and 1% high and 13% for 53 coordination numbers. No formation energy or thermal conductivity was compared. Those cases had ε∞ from VASP's finite field at one k-point, so the index and κ with our DFT code's ε∞ haven't been compared with measurements.", "properties": {"density": {"bar": "met", "least_change_taken_as_resolved": "12%"}, "Young's modulus": {"bar": "missed, with an error in a change of 21% (23% among films), against a bar of 11% and 64% for predicting no change", "least_change_taken_as_resolved": "26%"}, "refractive index": {"bar": "missed, with an error in a change of 4.1% among films, against a bar of 3.5% and 19% for predicting no change", "least_change_taken_as_resolved": "7%"}, "dielectric constant κ": {"bar": "missed, with an error in a change of 37% (45% among films), against a bar of 15% and 90% for predicting no change", "least_change_taken_as_resolved": "57%"}, "mean bond length": {"bar": "missed, with an error in a change of 2.7% among films, against a bar of 2% and 22% for predicting no change", "least_change_taken_as_resolved": "4%"}, "mean coordination number": {"bar": "missed, with an error in a change of 13% (15% among films), against a bar of 10% and 69% for predicting no change", "least_change_taken_as_resolved": "17%"}}}, "atoms_in_the_cell": {"Ga": 11, "In": 3, "O": 52, "Zn": 31}, "density_g_per_cm3": 5.235, "youngs_modulus_gpa": 69.291, "mean_coordination": 4.133, "mean_bond_length_angstrom": 1.966, "formation_energy_ev_per_atom": -1.646, "static_dielectric_constant": 12.289, "refractive_index": 2.012, "bulk_modulus_gpa": 71.336, "shear_modulus_gpa": 25.892, "electronic_dielectric_constant": 3.844, "hse06_gap_between_levels_at_gamma_ev": 2.478, "failures": [], "structure_from_the_learned_potential": {"cubic_cell_side_angstrom": 10.849, "positions_angstrom": {"Ga": [[0.58, 0.944, 5.381], [10.785, 2.239, 8.609], [2.984, 10.102, 0.387], [7.039, 8.047, 3.787], [1.279, 7.545, 3.705], [6.375, 2.427, 6.893], [9.705, 9.202, 7.739], [4.938, 3.927, 0.003], [2.078, 9.171, 5.774], [5.152, 0.379, 8.925], [4.064, 1.368, 2.102]], "In": [[10.62, 6.608, 6.145], [4.522, 8.106, 8.048], [5.325, 7.475, 0.534]], "O": [[1.087, 4.969, 6.811], [1.005, 5.849, 4.347], [1.315, 5.88, 10.466], [5.624, 6.642, 7.069], [1.779, 1.989, 8.796], [3.532, 10.558, 9.48], [4.69, 6.772, 9.57], [10.827, 7.088, 8.284], [9.003, 8.039, 6.48], [10.352, 3.99, 9.098], [6.932, 1.053, 5.771], [9.941, 1.1, 9.76], [8.108, 3.05, 0.554], [5.62, 7.518, 2.658], [9.344, 4.788, 5.887], [9.327, 8.94, 9.665], [7.988, 6.0, 8.428], [9.213, 6.09, 0.56], [8.34, 10.44, 7.625], [2.425, 1.031, 1.246], [4.878, 1.771, 7.776], [10.288, 0.395, 1.675], [1.363, 9.335, 10.551], [2.664, 8.318, 7.316], [2.856, 8.497, 4.176], [6.052, 3.84, 9.394], [3.398, 8.316, 1.03], [0.494, 9.969, 7.817], [7.133, 6.492, 4.757], [5.789, 9.704, 8.013], [0.467, 3.08, 0.983], [0.919, 2.394, 4.252], [2.139, 0.15, 5.986], [8.493, 8.683, 2.861], [6.719, 8.897, 0.082], [0.516, 8.378, 5.21], [5.753, 5.381, 0.911], [10.603, 2.031, 6.76], [6.274, 3.793, 5.687], [9.809, 0.275, 4.848], [7.987, 2.6, 7.812], [5.133, 2.633, 1.328], [7.25, 4.291, 2.912], [6.563, 0.684, 10.086], [7.31, 0.648, 2.543], [0.549, 7.747, 2.076], [4.16, 4.984, 4.117], [3.628, 3.94, 6.432], [3.336, 3.695, 10.048], [4.47, 1.485, 3.874], [4.573, 10.468, 1.671], [6.201, 9.409, 4.71]], "Zn": [[6.125, 0.452, 4.115], [6.515, 10.513, 1.072], [9.253, 6.963, 9.571], [9.127, 10.562, 3.127], [7.511, 6.927, 6.659], [0.756, 1.728, 2.448], [1.036, 5.358, 8.666], [1.299, 8.434, 8.777], [4.181, 8.863, 2.898], [2.082, 0.229, 8.052], [4.386, 3.089, 4.823], [2.441, 5.034, 5.304], [8.836, 1.094, 6.426], [5.084, 5.388, 5.802], [0.112, 3.686, 5.57], [9.674, 1.977, 0.632], [7.425, 2.425, 9.686], [6.093, 5.631, 8.798], [7.828, 4.623, 4.704], [3.417, 3.152, 8.164], [2.003, 2.536, 10.745], [6.914, 9.947, 6.4], [10.505, 10.283, 10.665], [7.746, 4.922, 1.061], [1.711, 7.435, 0.562], [5.567, 5.464, 2.93], [9.53, 7.532, 1.818], [10.742, 4.77, 0.263], [8.861, 4.362, 7.821], [7.559, 9.843, 9.425], [6.983, 2.515, 2.136]]}}, "structure_relaxed_by_dft": {"cubic_cell_side_angstrom": 10.799, "positions_angstrom": {"Ga": [[0.619, 0.944, 5.385], [10.721, 2.221, 8.582], [2.972, 10.038, 0.398], [7.001, 7.998, 3.786], [1.255, 7.539, 3.671], [6.323, 2.441, 6.872], [9.662, 9.163, 7.686], [4.921, 3.899, 10.78], [2.043, 9.133, 5.778], [5.141, 0.374, 8.889], [4.044, 1.356, 2.093]], "In": [[10.549, 6.581, 6.098], [4.48, 8.08, 8.045], [5.307, 7.435, 0.533]], "O": [[1.087, 4.964, 6.767], [0.968, 5.826, 4.295], [1.305, 5.846, 10.415], [5.565, 6.633, 7.042], [1.769, 1.971, 8.772], [3.53, 10.465, 9.432], [4.625, 6.724, 9.545], [10.761, 7.058, 8.222], [8.929, 8.01, 6.421], [10.303, 3.978, 9.074], [6.891, 1.063, 5.74], [9.859, 1.08, 9.726], [8.078, 3.04, 0.543], [5.604, 7.466, 2.637], [9.307, 4.768, 5.86], [9.307, 8.897, 9.622], [7.926, 5.977, 8.406], [9.175, 6.065, 0.55], [8.305, 10.416, 7.593], [2.405, 1.006, 1.232], [4.821, 1.75, 7.731], [10.253, 0.38, 1.683], [1.355, 9.285, 10.488], [2.632, 8.224, 7.288], [2.84, 8.46, 4.173], [6.027, 3.779, 9.31], [3.385, 8.263, 1.047], [0.516, 9.921, 7.703], [7.06, 6.432, 4.749], [5.784, 9.642, 7.989], [0.467, 3.063, 1.006], [0.971, 2.392, 4.241], [2.2, 0.168, 5.971], [8.453, 8.648, 2.867], [6.727, 8.83, 0.088], [0.474, 8.362, 5.177], [5.748, 5.346, 0.883], [10.574, 2.041, 6.728], [6.231, 3.796, 5.648], [9.789, 0.286, 4.838], [7.969, 2.591, 7.756], [5.114, 2.621, 1.32], [7.245, 4.265, 2.889], [6.541, 0.677, 10.063], [7.291, 0.642, 2.549], [0.529, 7.766, 2.038], [4.114, 4.965, 4.059], [3.609, 3.945, 6.401], [3.302, 3.711, 9.997], [4.418, 1.472, 3.871], [4.579, 10.408, 1.675], [6.131, 9.355, 4.691]], "Zn": [[6.072, 0.449, 4.101], [6.517, 10.448, 1.077], [9.218, 6.924, 9.524], [9.087, 10.513, 3.141], [7.447, 6.901, 6.651], [0.776, 1.711, 2.457], [1.052, 5.334, 8.618], [1.28, 8.388, 8.742], [4.187, 8.825, 2.925], [2.104, 0.22, 8.037], [4.349, 3.076, 4.811], [2.433, 5.046, 5.266], [8.791, 1.123, 6.387], [5.082, 5.423, 5.713], [0.13, 3.677, 5.529], [9.627, 1.958, 0.66], [7.437, 2.388, 9.629], [6.024, 5.583, 8.743], [7.81, 4.579, 4.679], [3.377, 3.152, 8.116], [1.994, 2.529, 10.704], [6.875, 9.914, 6.367], [10.459, 10.229, 10.646], [7.718, 4.907, 1.036], [1.719, 7.385, 0.557], [5.55, 5.415, 2.898], [9.465, 7.533, 1.768], [10.677, 4.735, 0.267], [8.822, 4.358, 7.795], [7.542, 9.795, 9.38], [6.962, 2.496, 2.124]]}}, "run_times": ["r²SCAN response to a field in our DFT code, 4 runs (97 to 104 atoms): 29 to 43 s each on one H100."]}